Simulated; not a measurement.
{"material": "P4₂/mnm Ti₂N(110) on P4₁2₁2 Ti₅Si₄(100)", "family": "joints between two conductors", "design": {"substrate": "Ti5Si4", "film": "Ti2N", "fit": 1}, "method": "One abrupt interface between two stoichiometric slabs in vacuum, at 0 K, with the film strained to the substrate. Indices are on the axes of each space group's standard setting. Each crystal was relaxed beforehand in r²SCAN+rVV10 in VASP. The learned potential PET-MAD ranked its faces and endings, and with D3 chose the arrangement, and but for magnetic metals and some other magnets set the film's thinning and inner displacements and each slab's far face, which DFT holds as they are. r²SCAN+rVV10 in our DFT code (PAW, 480 eV, dipole correction) relaxed up to 6 Å on each side of the interface, and the same atoms of each slab alone, for up to three pairs of endings. The values are those of the pair with the highest work of separation less the cost of its two cuts, which is the potential's less what the bare slabs gain in DFT.", "check_against_measurements": {"summary": "The works were compared with published values for 30 pairs. The 6 pairs of solid elements, whose values rest on estimated surface energies, were 0.27 J/m² off (root mean square), but the 24 of a metal on a carbide, nitride or boride, mostly measured as liquid drops and then raised by 28% (the median by which the solid metals' calculated surface energies exceed their liquids' measured surface tensions), were 1.3 J/m² too high on average, and their differences hardly beat predicting none (1.15 against 1.26 J/m²). The work functions of 41 faces, nearly all of elements, were 0.31 eV off, and 0.11 eV too low on average. Works between other compounds, and the distance, are unchecked. About a fifth of the library was added after this comparison: most of its magnets, ordered alloys and semimetals, every crystal of over 24 atoms, and those with Pr, Nd or a noble gas.", "properties": {"work of separation": {"bar": "missed, with an error in a change of 1.18 J/m², against a bar of 0.45 and 1.44 for predicting no change", "least_change_taken_as_resolved": "1.45 J/m²"}, "contact potential": {"bar": "missed, with an error in a change of 0.41 eV, against a bar of 0.30 and 0.82 for predicting no change", "least_change_taken_as_resolved": "0.45 eV"}}}, "warnings": ["Only those faces of Ti₅Si₄ that have small cells were tried, so it may have one of lower energy.", "Nothing tests how far the two crystals would react in time, or whether this interface could be grown. Other faces, endings or oxygen contents can give very different values."], "substrate": {"formula": "Ti5Si4", "space_group": "P4_12_12", "lattice_lengths_A": [6.679, 6.679, 12.144], "face": "(100)", "cells_in_the_ending": 1, "outer_planes_before_relaxing": "Ti₂Si, Ti₂Si at 0.4 Å, Ti₃Si at 1.3 Å, Si₂ at 1.7 Å", "on_the_relaxed_bare_face": "each element's outermost atom lies at a depth of 0.0 Å for Si and 0.3 Å for Ti", "bare_work_function_eV": 3.88}, "film": {"formula": "Ti2N", "space_group": "P4_2/mnm", "lattice_lengths_A": [4.933, 4.933, 3.024], "face": "(110)", "cells_in_the_ending": 1, "outer_planes_before_relaxing": "Ti, Ti at 0.7 Å, Ti₂N₂ at 2.1 Å", "on_the_relaxed_bare_face": "each element's outermost atom lies at a depth of 0.0 Å for Ti and 1.8 Å for N", "note": "The lattice lengths are the unstrained crystal's, and the bare levels the strained film's.", "bare_work_function_eV": 3.5}, "fit": "4 cells of Ti₂N(110) on 1 of Ti₅Si₄(100), with [1-10] along [010], in 81.1 Å² and 168 atoms; the film is strained by +0.4% and −4.3% in the plane and +1.0% along its normal", "values": {"work_of_separation_J_per_m2": 3.8, "shortest_distance_across_A": 2.45, "contact_potential_eV": -0.38}, "standard_errors": {}, "definitions": {"work_of_separation_J_per_m2": "The energy to part the interface into two relaxed slabs, with the film still strained.", "shortest_distance_across_A": "The shortest distance between an atom of the substrate and one of the film.", "contact_potential_eV": "The film's work function less the substrate's, on the bare faces that join."}, "search": ["the learned potential PET-MAD, with D3's dispersion, relaxed 72 placings of 9 pairs of endings, and has a work of separation of 4.32 J/m² for this one", "Ti₅Si₄ ends, before relaxing and in one cell of its face, in Ti₂Si, Ti₂Si at 0.4 Å, Ti₃Si at 1.3 Å, Si₂ at 1.7 Å", "Ti₂N ends, before relaxing and in one cell of its face, in Ti, Ti at 0.7 Å, Ti₂N₂ at 2.1 Å"], "other_endings": ["in the same DFT with Ti₅Si₄ ending in Ti₃Si, Si₂ at 0.4 Å, TiSi₂ at 1.1 Å, Ti₂Si at 1.4 Å, which ranks 0.14 J/m² behind: contact potential −0.29 eV and work of separation 3.66 J/m², with a bare work function of 3.79 eV for Ti₅Si₄ and Ti–Si nearest across (its joined cell's furthest atom, of Si, moved 1.23 Å; less sure, for a rearranged joined cell)", "in the same DFT with Ti₅Si₄ ending in Si, Ti₂ at 0.3 Å, Ti₃Si at 1.3 Å, Si₂ at 1.7 Å (the cut goes through a plane of Ti₄Si, and leaves it partly filled, with Ti₂), which ranks 0.38 J/m² behind: contact potential −0.77 eV and work of separation 3.28 J/m², with a bare work function of 4.27 eV for Ti₅Si₄ and Ti–Ti nearest across (its joined cell's furthest atom, of Si, moved 2.30 Å; less sure, for a rearranged joined cell)"], "bonding": "shortest distance across 2.45 Å (Ti–Ti, the film's atom first); contacts within 1.17 times their covalent radii and 0.7 Å of both atoms' shortest: Ti–Ti 22.2 per nm² at 2.45–3.38 Å, Ti–Si 14.8 per nm² at 2.54–3.05 Å", "structure": {"cell_A": [[6.679, 0.0, 0.0], [0.0, 12.144, 0.0], [0.0, 0.0, 40.32]], "symbols": "Si Ti Ti Ti Si Si Si Si Ti Ti Ti Si Si Ti Ti Ti Ti Si Si Ti Ti Ti Si Si Si Si Ti Ti Ti Si Si Ti Ti Ti Ti Si Si Ti Ti Ti Si Si Si Si Ti Ti Ti Si Si Ti Ti Ti Ti Si Si Ti Ti Ti Si Si Si Si Ti Ti Ti Si Si Ti Ti Ti Ti Si Ti Ti N N Ti Ti Ti Ti N N Ti Ti Ti Ti N N Ti Ti Ti Ti N N Ti Ti Ti Ti N N Ti Ti Ti Ti N N Ti Ti Ti Ti N N Ti Ti Ti Ti N N Ti Ti Ti Ti N N Ti Ti Ti Ti N N Ti Ti Ti Ti N N Ti Ti Ti Ti N N Ti Ti Ti Ti N N Ti Ti Ti Ti N N Ti Ti Ti Ti N N Ti Ti Ti Ti N N Ti Ti", "substrate_atoms": 72, "positions_from_the_learned_potential_A": [[1.2, 0.91, 7.04], [0.16, 7.5, 7.03], [3.15, 6.33, 7.47], [5.51, 0.01, 7.22], [2.87, 11.45, 7.33], [0.71, 5.1, 7.49], [4.47, 3.96, 7.99], [6.53, 9.89, 7.93], [2.23, 9.03, 8.16], [0.02, 2.58, 8.51], [3.34, 1.64, 8.28], [4.8, 8.11, 8.36], [1.28, 6.84, 9.12], [4.35, 10.58, 9.22], [1.0, 11.73, 9.43], [5.62, 5.69, 9.49], [2.37, 4.5, 9.36], [5.29, 0.76, 9.65], [1.98, 2.08, 10.29], [3.32, 7.62, 10.33], [0.04, 8.73, 10.4], [4.5, 3.04, 10.52], [0.33, 3.8, 10.74], [2.43, 10.03, 10.71], [5.72, 11.18, 11.29], [3.63, 5.3, 11.37], [1.14, 6.08, 11.58], [3.36, 0.38, 11.66], [6.64, 1.46, 11.69], [5.29, 7.03, 11.77], [2.01, 8.34, 12.38], [5.68, 4.59, 12.66], [2.31, 3.43, 12.67], [4.37, 9.5, 12.7], [1.0, 10.66, 12.71], [4.67, 2.27, 12.99], [1.37, 0.94, 13.64], [0.03, 7.55, 13.68], [3.32, 6.46, 13.72], [5.54, 0.0, 13.83], [3.04, 11.38, 14.01], [0.95, 5.13, 14.06], [4.26, 4.0, 14.66], [6.38, 9.87, 14.68], [2.19, 9.1, 14.85], [6.63, 2.67, 14.97], [3.39, 1.55, 15.01], [4.71, 8.17, 15.08], [1.31, 6.85, 15.73], [4.38, 10.6, 15.99], [1.05, 11.75, 15.94], [5.6, 5.71, 16.09], [2.28, 4.5, 16.08], [5.4, 0.78, 16.31], [1.92, 2.04, 16.88], [3.29, 7.68, 17.03], [6.67, 8.7, 17.07], [4.43, 3.02, 17.15], [0.19, 3.8, 17.4], [2.35, 10.02, 17.27], [5.91, 11.16, 17.98], [3.54, 5.45, 18.04], [1.01, 6.08, 18.2], [3.48, 0.31, 18.06], [0.03, 1.43, 18.4], [5.28, 7.11, 18.74], [1.9, 8.29, 19.14], [5.29, 4.45, 19.36], [2.3, 3.5, 18.93], [4.19, 9.7, 19.04], [1.33, 10.87, 19.36], [4.55, 1.97, 19.72], [1.62, 4.61, 33.06], [4.35, 4.61, 33.05], [2.98, 3.09, 33.29], [6.32, 4.61, 33.03], [6.33, 3.1, 31.71], [2.98, 3.1, 31.1], [4.96, 4.62, 29.63], [1.0, 4.62, 29.63], [6.32, 3.1, 29.64], [2.98, 4.62, 29.64], [2.98, 3.1, 28.22], [6.32, 3.1, 27.59], [1.63, 4.61, 26.14], [4.34, 4.62, 26.14], [2.98, 3.1, 26.14], [6.32, 4.62, 26.14], [6.3, 3.09, 24.73], [3.06, 3.11, 24.1], [5.06, 4.62, 22.55], [1.09, 4.62, 22.84], [6.39, 3.09, 22.71], [3.07, 4.7, 22.6], [3.0, 3.15, 21.37], [0.18, 3.05, 20.72], [1.62, 7.65, 33.06], [4.35, 7.65, 33.05], [2.98, 6.13, 33.29], [6.32, 7.65, 33.03], [6.33, 6.13, 31.71], [2.98, 6.13, 31.1], [4.96, 7.65, 29.63], [1.0, 7.65, 29.63], [6.32, 6.13, 29.64], [2.98, 7.65, 29.64], [2.98, 6.13, 28.22], [6.32, 6.13, 27.59], [1.63, 7.65, 26.14], [4.34, 7.66, 26.14], [2.98, 6.13, 26.14], [6.32, 7.65, 26.14], [6.3, 6.14, 24.74], [3.08, 6.15, 24.06], [5.02, 7.63, 22.62], [1.06, 7.66, 22.78], [6.4, 6.13, 22.7], [3.05, 7.62, 22.54], [3.04, 6.15, 20.85], [0.1, 6.16, 20.72], [1.62, 10.69, 33.06], [4.35, 10.68, 33.05], [2.98, 9.17, 33.29], [6.32, 10.68, 33.03], [6.33, 9.17, 31.71], [2.98, 9.17, 31.1], [4.96, 10.69, 29.63], [1.0, 10.69, 29.63], [6.32, 9.17, 29.64], [2.98, 10.69, 29.64], [2.98, 9.17, 28.22], [6.32, 9.17, 27.59], [1.63, 10.68, 26.14], [4.34, 10.69, 26.14], [2.98, 9.17, 26.14], [6.32, 10.69, 26.14], [6.32, 9.17, 24.71], [3.01, 9.18, 24.08], [4.96, 10.63, 22.66], [0.98, 10.7, 22.6], [6.35, 9.15, 22.63], [2.98, 10.74, 22.62], [2.89, 9.22, 21.3], [6.45, 8.96, 20.53], [1.62, 1.58, 33.06], [4.35, 1.58, 33.05], [2.98, 0.06, 33.29], [6.32, 1.58, 33.03], [6.33, 0.06, 31.71], [2.98, 0.06, 31.1], [4.96, 1.58, 29.63], [1.0, 1.58, 29.63], [6.32, 0.06, 29.64], [2.98, 1.58, 29.64], [2.98, 0.06, 28.22], [6.32, 0.06, 27.59], [1.63, 1.58, 26.14], [4.34, 1.58, 26.14], [2.98, 0.06, 26.14], [6.32, 1.58, 26.14], [6.31, 0.05, 24.71], [3.0, 0.06, 24.07], [4.99, 1.59, 22.6], [1.01, 1.52, 22.74], [6.3, 0.04, 22.62], [2.99, 1.57, 22.65], [3.01, 0.11, 21.11], [5.86, 12.0, 20.54]], "relaxed_positions_A": [[1.2, 0.91, 7.04], [0.16, 7.5, 7.03], [3.15, 6.33, 7.47], [5.51, 0.01, 7.22], [2.87, 11.45, 7.33], [0.71, 5.1, 7.49], [4.47, 3.96, 7.99], [6.53, 9.89, 7.93], [2.23, 9.03, 8.16], [0.02, 2.58, 8.51], [3.34, 1.64, 8.28], [4.8, 8.11, 8.36], [1.28, 6.84, 9.12], [4.35, 10.58, 9.22], [1.0, 11.73, 9.43], [5.62, 5.69, 9.49], [2.37, 4.5, 9.36], [5.29, 0.76, 9.65], [1.98, 2.08, 10.29], [3.32, 7.62, 10.33], [0.04, 8.73, 10.4], [4.5, 3.04, 10.52], [0.33, 3.8, 10.74], [2.43, 10.03, 10.71], [5.72, 11.18, 11.29], [3.63, 5.3, 11.37], [1.14, 6.08, 11.58], [3.36, 0.38, 11.66], [6.64, 1.46, 11.69], [5.29, 7.03, 11.77], [2.01, 8.34, 12.38], [5.68, 4.59, 12.66], [2.31, 3.43, 12.67], [4.37, 9.5, 12.7], [1.0, 10.66, 12.71], [4.67, 2.27, 12.99], [1.37, 0.94, 13.64], [0.03, 7.55, 13.68], [3.32, 6.46, 13.72], [5.54, 0.0, 13.83], [3.04, 11.38, 14.01], [0.95, 5.13, 14.06], [4.26, 3.99, 14.67], [6.38, 9.87, 14.68], [2.2, 9.1, 14.86], [6.64, 2.67, 15.01], [3.39, 1.54, 15.01], [4.72, 8.17, 15.1], [1.3, 6.85, 15.73], [4.39, 10.61, 16.0], [1.05, 11.76, 15.96], [5.61, 5.69, 16.1], [2.25, 4.48, 16.08], [5.41, 0.78, 16.35], [1.91, 2.01, 16.9], [3.28, 7.69, 17.05], [6.67, 8.72, 17.08], [4.42, 3.01, 17.16], [0.2, 3.78, 17.49], [2.35, 10.04, 17.3], [5.92, 11.15, 18.0], [3.53, 5.46, 18.02], [1.0, 6.1, 18.21], [3.49, 0.3, 18.08], [0.04, 1.42, 18.49], [5.27, 7.11, 18.72], [1.9, 8.3, 19.18], [5.17, 4.46, 19.42], [2.39, 3.43, 18.96], [4.19, 9.65, 19.03], [1.34, 10.89, 19.43], [4.53, 1.96, 19.78], [1.68, 4.65, 33.13], [4.41, 4.65, 33.13], [3.04, 3.13, 33.36], [6.38, 4.65, 33.1], [6.39, 3.13, 31.78], [3.04, 3.13, 31.17], [5.03, 4.65, 29.7], [1.06, 4.65, 29.7], [6.38, 3.13, 29.71], [3.04, 4.65, 29.72], [3.04, 3.13, 28.29], [6.38, 3.13, 27.66], [1.69, 4.65, 26.21], [4.4, 4.65, 26.22], [3.04, 3.13, 26.22], [6.38, 4.65, 26.21], [6.37, 3.12, 24.78], [3.08, 3.13, 24.16], [5.09, 4.65, 22.65], [1.11, 4.66, 22.88], [6.42, 3.13, 22.73], [3.09, 4.74, 22.69], [3.04, 3.21, 21.42], [0.16, 3.2, 20.7], [1.68, 7.68, 33.13], [4.41, 7.68, 33.13], [3.04, 6.16, 33.36], [6.38, 7.68, 33.1], [6.39, 6.17, 31.78], [3.04, 6.17, 31.17], [5.03, 7.68, 29.7], [1.06, 7.68, 29.7], [6.38, 6.17, 29.71], [3.04, 7.68, 29.72], [3.04, 6.17, 28.29], [6.38, 6.17, 27.66], [1.69, 7.68, 26.21], [4.4, 7.69, 26.22], [3.04, 6.17, 26.22], [6.38, 7.69, 26.21], [6.36, 6.17, 24.8], [3.11, 6.19, 24.12], [5.05, 7.68, 22.69], [1.09, 7.68, 22.8], [6.41, 6.17, 22.76], [3.07, 7.66, 22.59], [3.01, 6.17, 20.93], [0.05, 6.15, 20.76], [1.68, 10.72, 33.13], [4.41, 10.72, 33.13], [3.04, 9.2, 33.36], [6.38, 10.72, 33.1], [6.39, 9.2, 31.78], [3.04, 9.2, 31.17], [5.03, 10.72, 29.7], [1.06, 10.72, 29.7], [6.38, 9.2, 29.71], [3.04, 10.72, 29.72], [3.04, 9.2, 28.29], [6.38, 9.2, 27.66], [1.69, 10.72, 26.21], [4.4, 10.73, 26.22], [3.04, 9.2, 26.22], [6.38, 10.72, 26.21], [6.38, 9.21, 24.78], [3.04, 9.21, 24.14], [5.0, 10.67, 22.76], [1.01, 10.71, 22.62], [6.38, 9.18, 22.68], [3.02, 10.77, 22.69], [2.97, 9.27, 21.34], [6.45, 8.97, 20.56], [1.68, 1.61, 33.13], [4.41, 1.61, 33.13], [3.04, 0.09, 33.36], [6.38, 1.61, 33.1], [6.39, 0.09, 31.78], [3.04, 0.09, 31.17], [5.03, 1.61, 29.7], [1.06, 1.61, 29.7], [6.38, 0.1, 29.71], [3.04, 1.61, 29.72], [3.04, 0.09, 28.29], [6.38, 0.09, 27.66], [1.69, 1.61, 26.21], [4.4, 1.62, 26.22], [3.04, 0.1, 26.22], [6.38, 1.61, 26.21], [6.37, 0.09, 24.76], [3.02, 0.09, 24.13], [5.02, 1.63, 22.67], [1.04, 1.56, 22.71], [6.33, 0.07, 22.65], [3.02, 1.61, 22.69], [3.06, 0.12, 21.18], [5.82, 11.98, 20.58]], "largest_force_eV_per_A": 0.062}, "run_times": ["structure search with the learned potential PET-MAD and D3 (168 atoms): 414 s on 16 vCPUs (AMD EPYC).", "r²SCAN+rVV10 relaxation of a slab in our DFT code, 7 runs (72 to 168 atoms): 101 to 1,669 s each on 16 vCPUs (AMD EPYC, Intel Xeon).", "r²SCAN+rVV10 single point of a slab in our DFT code, 3 runs (168 atoms): 305 to 317 s each on 60 vCPUs (AMD EPYC).", "r²SCAN+rVV10 single point of a slab in our DFT code, 4 runs (72 to 96 atoms): 79 to 163 s each on 16 vCPUs (AMD EPYC, Intel Xeon)."]}